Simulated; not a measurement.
{"subject": "A step of wet etching: the Si–O bond of SiF₃–OSi(OH)₃, attacked in water by HF₂⁻, with 4 further water molecules", "context": "The cluster is a free molecule that stands for one site of SiO₂, with no lattice to hold it. The etchant is met in buffered and dilute HF. Clusters and etchants are crossed systematically, so this needn't be a workable etch, and one step's rate isn't a film's etch rate.", "cluster_smiles": "O[Si](O)(O)[O:2][Si:1](F)(F)F", "etchant_smiles": "[F-:3].F", "numbered_atoms": "1 is the centre, 2 leaves it, and 3 or an atom like it attacks. Protons on N, O, S and halogens are free to move, so the names are of the starting forms.", "total_charge": -1, "method": {"search": "A learned potential (OrbMol-v2), with a correction for the solvent that we fitted to DFT, searched at random for the complexes, intermediates and saddles, with protons passing directly or by way of the other molecules. It kept only paths on which the named etchant breaks the named bond, though a water may bind the centre too, and which leave the cluster's other bonds whole. So an attack by another of the molecules, on another bond or on a capping group may be faster. Most of that search ran on a quicker network that we taught to copy the potential, which then refined the lowest. All structures are closed shells, so no path by way of radicals, or of the solid's own electrons and holes, was searched.", "structures_and_vibrations": "B3LYP-D4 in PySCF, in a C-PCM continuum of water with SMD's radii (but at least 2 Å for metals), then converged the lowest candidates, followed each saddle downhill to both its ends by relaxations in short steps, and gave the vibrations, by differences of its forces. Its basis is def2-SVP on H to F, and def2-TZVP on heavier atoms without the main groups' f functions, with diffuse functions on N, chalcogens and halogens. Every structure, vibration and energy here is from DFT or beyond. ", "energies": "Final energies are single points by PySCF, in the def2-TZVPD basis with density fitting, in SMD's continuum of water at 25 °C, with SMD18's radii for Br and I and at least 2 Å for each metal. Elements past Kr have def2's scalar-relativistic core potentials, and there is no other relativity, no spin–orbit coupling and no counterpoise correction. The second continuum is C-PCM, with 1.2 times the van der Waals radii (1.32 Å for H, and at least 2.4 Å for metals) and no surface tensions. The values in a vacuum are on the same structures. There most ions with two or more negative charges don't bind their last electrons, which only the basis holds in. CCSD(T) is a composite estimate of its basis limit in a vacuum, with ωB97M-V's solvation energy added: Hartree–Fock in quadruple zeta, MP2's correlation extrapolated from triple and quadruple zeta (both by PySCF), and Psi4's DLPNO-CCSD(T) less its local MP2 in triple zeta, with its normal cut-offs, but for a tight one on pairs and looser ones on triples. The bases are jun-cc-pV(n+d)Z for H, B to F and Al to Cl, cc-pwCVnZ for the d block, and aug-cc-pwCVnZ less its highest diffuse shell for the heavier p block, with core potentials from Cu on. The d block's outer cores and the heavier p block's d shells are correlated, and other cores are frozen. On 14 small reactions of ours, the local approximation was 0.014 eV (0.6% of their mean size) from canonical CCSD(T) on average, and at most 0.04 eV (3%), and bound every complex a little too weakly.", "charges_and_bond_orders": "Charges, Wiberg's bond orders (both in intrinsic atomic orbitals) and frontier levels are ωB97M-V's in SMD. Atoms are numbered by their lines in that point's own structure, and angles are in degrees.", "free_energies": "A free energy adds to each method's energy the zero-point and thermal terms of a rigid rotor and harmonic oscillator, with Grimme's free-rotor entropy for soft modes, at 1 mol/L. Each state is the lowest arrangement that was found for it, with no symmetry number or entropy of conformers, so values are for one bond. Changes of conformer and of hydrogen bonds, the moves of protons away from an intermediate's centre or within the reactants' and products' complexes, and a metal's uptake of water are all taken to be fast.", "barriers_and_rates": "The barrier is the largest rise in free energy along the path, from the separate reactants, their complex, or any intermediate that is reached before that rise's top. B3LYP-D4, with estimated thermal terms, judges which minima off the path are so reached. But where such a minimum seemed deep enough to raise the barrier, and its way in lay within about 30 kJ/mol of that top, ωB97M-V at 25 °C settles it for all methods. Every method's barrier is along the path that is lowest by ωB97M-V, which needn't be its own lowest. Rates are Eyring's, with no tunnelling or recrossing. The continuum is that of pure water at 25 °C at every temperature, which is a rough stand-in for a hot or concentrated bath, and its own entropy is counted in the energy. Bringing molecules together costs a gas's entropy here, so a barrier from the separate reactants probably grows too fast with temperature, by roughly 15 kJ/mol in 100 K, and these rates give no reliable activation energy."}, "known_errors": "These calculations missed their check against measurements, in every method. On 31 measured rates of molecules in water, ωB97M-V's barriers are 13 kJ/mol (17%) off on average, which is over a hundredfold in rate. It orders 49 of 53 clearly different pairs of molecules' rates rightly, but its differences are about as far off as the measured ones are large. Against 19 etch rates of Si, Ge and their compounds, each taken as one site's barrier, it's 27 kJ/mol (30%) off, and orders only 16 of 21 clear pairs rightly, so it doesn't predict selectivities. Its 22 activation energies are 30 kJ/mol (51%) too low on average. No molecule tested an oxidation, fluoride's attack on Si, or any bond of Si or Ge but Si–O, and nothing tested HfO₂, ZrO₂, a low-k film or any III–V compound but AlN. For Si–O bonds, ωB97M-V's barriers are 13 kJ/mol (19%) too high on average for four methylsiloxanes with H₃O⁺ and OH⁻, but 30 (30%) too low against six etch rates of silica. In our own tests, three new searches in place of the one, with an earlier and less thorough way of following them up, moved 102 barriers by 4 kJ/mol (6%) on average, 13 of them by over 10, and by at most 26. Converging and vibrating the structures again in a triple-zeta basis on every atom moved 21 smaller cases' barriers by 1.2 kJ/mol (1.4%) on average, and by at most 4. The forces leave out the grid's response. Adding it, on a finer grid, moved 34 structures' free energies by 0.3 kJ/mol on average (0.4% of a typical barrier), and by at most 3.", "separate_reactants": {"about": "The zero of every level is the cluster alone at 1 mol/L, and the etchant together with its waters at 1 mol/L, each in the continuum. The etchant's waters are arranged as in a further search, for forms with fewer hydrogen bonds, whose softer vibrations lower the free energy. ", "cluster": {"centre": "Si6", "centre's_charge": 2.16, "centre's_neighbours": [{"atoms": "Si6–O5", "group": "O(Si), which leaves", "length_ang": 1.58, "bond_order": 0.79, "charge": -1.03, "hydrogen_bonds_accepted": 0}, {"atoms": "Si6–F7", "group": "F", "length_ang": 1.584, "bond_order": 0.66, "charge": -0.57, "hydrogen_bonds_accepted": 0, "angle_from_the_leaving_atom": 112}, {"atoms": "Si6–F8", "group": "F", "length_ang": 1.582, "bond_order": 0.67, "charge": -0.57, "hydrogen_bonds_accepted": 0, "angle_from_the_leaving_atom": 111}, {"atoms": "Si6–F9", "group": "F", "length_ang": 1.584, "bond_order": 0.66, "charge": -0.57, "hydrogen_bonds_accepted": 0, "angle_from_the_leaving_atom": 112}], "highest_filled_eV": -11.769, "lowest_empty_eV": 0.443, "imaginary_modes_counted_as_real_per_cm": ["36i"]}, "etchant_with_its_waters": {"molecules": "HF₂⁻ + 4 H₂O", "highest_filled_eV": -11.241, "imaginary_modes_counted_as_real_per_cm": ["29i", "7i"]}}, "mechanism": "associative: the centre takes a new group, and the bond breaks afterwards", "lowest_path_found": [{"point": "the reactants' complex", "molecules": "Si₂H₃O₄F₃ + HF₂⁻ + 4 H₂O", "free_energy_at_25_C_kJ_per_mol": {"ωB97M-V": 14.3, "PBE0-D3(BJ)": 8.4, "r²SCAN-D4": 3.5, "LC-ωPBE-D3(BJ)": 16.5, "ωB97M-V in C-PCM": 3.8}, "energy_without_thermal_terms_by_ωB97M-V_kJ_per_mol": -60.3, "centre": "Si6", "centre's_charge": 2.12, "centre's_neighbours": [{"atoms": "Si6–O5", "group": "O(Si), which leaves", "length_ang": 1.571, "bond_order": 0.8, "charge": -1.02, "hydrogen_bonds_accepted": 0}, {"atoms": "Si6–F7", "group": "F", "length_ang": 1.585, "bond_order": 0.66, "charge": -0.56, "hydrogen_bonds_accepted": 0, "angle_from_the_leaving_atom": 115}, {"atoms": "Si6–F8", "group": "F", "length_ang": 1.595, "bond_order": 0.65, "charge": -0.57, "hydrogen_bonds_accepted": 0, "angle_from_the_leaving_atom": 110}, {"atoms": "Si6–F9", "group": "F", "length_ang": 1.586, "bond_order": 0.66, "charge": -0.57, "hydrogen_bonds_accepted": 0, "angle_from_the_leaving_atom": 114}], "imaginary_modes_counted_as_real_per_cm": ["18i"]}, {"point": "saddle 1", "what": "Between the two ends of its descents, Si6–F11 forms and H22 moves from F11 to F10.", "unstable_mode_per_cm": "197i", "that_mode_mostly_changes": ["Si6–F11"], "free_energy_at_25_C_kJ_per_mol": {"ωB97M-V": 13.9, "PBE0-D3(BJ)": 11.1, "r²SCAN-D4": 2.4, "LC-ωPBE-D3(BJ)": 18.6, "ωB97M-V in C-PCM": 10.1}, "energy_without_thermal_terms_by_ωB97M-V_kJ_per_mol": -66.5, "note": "By ωB97M-V, with the thermal terms, it lies under a neighbouring minimum, and so is no barrier from that side.", "centre": "Si6", "centre's_charge": 2.09, "centre's_neighbours": [{"atoms": "Si6–O5", "group": "O(Si), which leaves", "length_ang": 1.595, "bond_order": 0.77, "charge": -1.02, "hydrogen_bonds_accepted": 0}, {"atoms": "Si6–F7", "group": "F", "length_ang": 1.595, "bond_order": 0.64, "charge": -0.57, "hydrogen_bonds_accepted": 0, "angle_from_the_leaving_atom": 119}, {"atoms": "Si6–F8", "group": "F", "length_ang": 1.622, "bond_order": 0.6, "charge": -0.6, "hydrogen_bonds_accepted": 0, "angle_from_the_leaving_atom": 104}, {"atoms": "Si6–F9", "group": "F", "length_ang": 1.593, "bond_order": 0.65, "charge": -0.57, "hydrogen_bonds_accepted": 0, "angle_from_the_leaving_atom": 117}, {"atoms": "Si6–F11", "group": "FH", "length_ang": 2.271, "bond_order": 0.19, "charge": -0.58, "hydrogen_bonds_accepted": 0, "angle_from_the_leaving_atom": 83}], "other_changing_bonds": [{"atoms": "F10–H22", "length_ang": 1.159, "bond_order": 0.39}, {"atoms": "F11–H22", "length_ang": 1.123, "bond_order": 0.42}]}, {"point": "intermediate 1", "what": "an adduct", "molecules": "Si₂H₃O₄F₄⁻ + HF + 4 H₂O", "free_energy_at_25_C_kJ_per_mol": {"ωB97M-V": -28.0, "PBE0-D3(BJ)": -29.3, "r²SCAN-D4": -39.8, "LC-ωPBE-D3(BJ)": -21.8, "ωB97M-V in C-PCM": -29.4}, "energy_without_thermal_terms_by_ωB97M-V_kJ_per_mol": -120.7, "centre": "Si6", "centre's_charge": 2.05, "centre's_neighbours": [{"atoms": "Si6–O5", "group": "O(Si), which leaves", "length_ang": 1.641, "bond_order": 0.69, "charge": -1.03, "hydrogen_bonds_accepted": 0}, {"atoms": "Si6–F7", "group": "F", "length_ang": 1.63, "bond_order": 0.61, "charge": -0.6, "hydrogen_bonds_accepted": 0, "angle_from_the_leaving_atom": 121}, {"atoms": "Si6–F8", "group": "F", "length_ang": 1.696, "bond_order": 0.52, "charge": -0.64, "hydrogen_bonds_accepted": 0, "angle_from_the_leaving_atom": 93}, {"atoms": "Si6–F9", "group": "F", "length_ang": 1.641, "bond_order": 0.58, "charge": -0.59, "hydrogen_bonds_accepted": 1, "angle_from_the_leaving_atom": 120}, {"atoms": "Si6–F10", "group": "F", "length_ang": 1.712, "bond_order": 0.49, "charge": -0.61, "hydrogen_bonds_accepted": 1, "angle_from_the_leaving_atom": 91}]}, {"point": "saddle 2", "what": "Between the two ends of its descents, Si6–F10 forms and H21 moves from F10 to O12.", "unstable_mode_per_cm": "118i", "that_mode_mostly_changes": ["Si6–F10", "F10–H21", "O12–H21"], "free_energy_at_25_C_kJ_per_mol": {"ωB97M-V": -6.5, "PBE0-D3(BJ)": -1.3, "r²SCAN-D4": -18.2, "LC-ωPBE-D3(BJ)": 3.1, "ωB97M-V in C-PCM": -4.3}, "energy_without_thermal_terms_by_ωB97M-V_kJ_per_mol": -102.4, "centre": "Si6", "centre's_charge": 2.02, "centre's_neighbours": [{"atoms": "Si6–O5", "group": "O(Si), which leaves", "length_ang": 1.683, "bond_order": 0.64, "charge": -1.04, "hydrogen_bonds_accepted": 0}, {"atoms": "Si6–F7", "group": "F", "length_ang": 1.696, "bond_order": 0.51, "charge": -0.6, "hydrogen_bonds_accepted": 1, "angle_from_the_leaving_atom": 89}, {"atoms": "Si6–F8", "group": "F", "length_ang": 1.689, "bond_order": 0.53, "charge": -0.62, "hydrogen_bonds_accepted": 0, "angle_from_the_leaving_atom": 91}, {"atoms": "Si6–F9", "group": "F", "length_ang": 1.636, "bond_order": 0.57, "charge": -0.62, "hydrogen_bonds_accepted": 0, "angle_from_the_leaving_atom": 103}, {"atoms": "Si6–F10", "group": "F", "length_ang": 2.584, "bond_order": 0.1, "charge": -0.6, "hydrogen_bonds_accepted": 2, "angle_from_the_leaving_atom": 80}, {"atoms": "Si6–F11", "group": "F", "length_ang": 1.658, "bond_order": 0.57, "charge": -0.62, "hydrogen_bonds_accepted": 0, "angle_from_the_leaving_atom": 156}], "other_changing_bonds": [{"atoms": "F10–H21", "length_ang": 1.188, "bond_order": 0.37}, {"atoms": "O12–H21", "length_ang": 1.167, "bond_order": 0.46}]}, {"point": "intermediate 2", "what": "an adduct", "molecules": "Si₂H₃O₄F₅²⁻ + H₃O⁺ + 3 H₂O", "free_energy_at_25_C_kJ_per_mol": {"ωB97M-V": -27.5, "PBE0-D3(BJ)": -20.7, "r²SCAN-D4": -36.2, "LC-ωPBE-D3(BJ)": -20.6, "ωB97M-V in C-PCM": -21.0}, "energy_without_thermal_terms_by_ωB97M-V_kJ_per_mol": -130.8, "centre": "Si6", "centre's_charge": 1.98, "centre's_neighbours": [{"atoms": "Si6–O5", "group": "O(Si), which leaves", "length_ang": 1.739, "bond_order": 0.55, "charge": -1.04, "hydrogen_bonds_accepted": 0}, {"atoms": "Si6–F7", "group": "F", "length_ang": 1.701, "bond_order": 0.52, "charge": -0.65, "hydrogen_bonds_accepted": 0, "angle_from_the_leaving_atom": 177}, {"atoms": "Si6–F8", "group": "F", "length_ang": 1.728, "bond_order": 0.48, "charge": -0.63, "hydrogen_bonds_accepted": 1, "angle_from_the_leaving_atom": 92}, {"atoms": "Si6–F9", "group": "F", "length_ang": 1.697, "bond_order": 0.51, "charge": -0.65, "hydrogen_bonds_accepted": 0, "angle_from_the_leaving_atom": 92}, {"atoms": "Si6–F10", "group": "F", "length_ang": 1.761, "bond_order": 0.44, "charge": -0.6, "hydrogen_bonds_accepted": 1, "angle_from_the_leaving_atom": 90}, {"atoms": "Si6–F11", "group": "F", "length_ang": 1.723, "bond_order": 0.47, "charge": -0.62, "hydrogen_bonds_accepted": 1, "angle_from_the_leaving_atom": 89}]}, {"point": "saddle 3", "what": "Between the two ends of its descents, H22 moves from O13 to O5.", "unstable_mode_per_cm": "627i", "that_mode_mostly_changes": ["O5–H22", "O13–H22"], "free_energy_at_25_C_kJ_per_mol": {"ωB97M-V": -36.9, "PBE0-D3(BJ)": -28.4, "r²SCAN-D4": -47.4, "LC-ωPBE-D3(BJ)": -28.0, "ωB97M-V in C-PCM": -35.0}, "energy_without_thermal_terms_by_ωB97M-V_kJ_per_mol": -133.4, "note": "By ωB97M-V, with the thermal terms, it lies under a neighbouring minimum, and so is no barrier from that side.", "centre": "Si6", "centre's_charge": 2.0, "centre's_neighbours": [{"atoms": "Si6–O5", "group": "O(Si), which leaves", "length_ang": 1.859, "bond_order": 0.42, "charge": -0.92, "hydrogen_bonds_accepted": 1}, {"atoms": "Si6–F7", "group": "F", "length_ang": 1.689, "bond_order": 0.52, "charge": -0.65, "hydrogen_bonds_accepted": 0, "angle_from_the_leaving_atom": 89}, {"atoms": "Si6–F8", "group": "F", "length_ang": 1.684, "bond_order": 0.53, "charge": -0.64, "hydrogen_bonds_accepted": 0, "angle_from_the_leaving_atom": 178}, {"atoms": "Si6–F9", "group": "F", "length_ang": 1.715, "bond_order": 0.48, "charge": -0.63, "hydrogen_bonds_accepted": 0, "angle_from_the_leaving_atom": 87}, {"atoms": "Si6–F10", "group": "F", "length_ang": 1.684, "bond_order": 0.52, "charge": -0.65, "hydrogen_bonds_accepted": 0, "angle_from_the_leaving_atom": 88}, {"atoms": "Si6–F11", "group": "F", "length_ang": 1.725, "bond_order": 0.47, "charge": -0.61, "hydrogen_bonds_accepted": 1, "angle_from_the_leaving_atom": 89}], "other_changing_bonds": [{"atoms": "O5–H22", "length_ang": 1.215, "bond_order": 0.41}, {"atoms": "O13–H22", "length_ang": 1.211, "bond_order": 0.42}]}, {"point": "intermediate 3", "what": "an adduct", "molecules": "Si₂H₄O₄F₅⁻ + 4 H₂O", "free_energy_at_25_C_kJ_per_mol": {"ωB97M-V": -44.2, "PBE0-D3(BJ)": -34.6, "r²SCAN-D4": -50.7, "LC-ωPBE-D3(BJ)": -35.2, "ωB97M-V in C-PCM": -46.0}, "energy_without_thermal_terms_by_ωB97M-V_kJ_per_mol": -141.4, "centre": "Si6", "centre's_charge": 2.01, "centre's_neighbours": [{"atoms": "Si6–O5", "group": "OH(Si), which leaves", "length_ang": 1.912, "bond_order": 0.37, "charge": -0.86, "hydrogen_bonds_accepted": 0}, {"atoms": "Si6–F7", "group": "F", "length_ang": 1.697, "bond_order": 0.5, "charge": -0.63, "hydrogen_bonds_accepted": 0, "angle_from_the_leaving_atom": 86}, {"atoms": "Si6–F8", "group": "F", "length_ang": 1.705, "bond_order": 0.5, "charge": -0.62, "hydrogen_bonds_accepted": 1, "angle_from_the_leaving_atom": 87}, {"atoms": "Si6–F9", "group": "F", "length_ang": 1.67, "bond_order": 0.55, "charge": -0.64, "hydrogen_bonds_accepted": 0, "angle_from_the_leaving_atom": 179}, {"atoms": "Si6–F10", "group": "F", "length_ang": 1.706, "bond_order": 0.5, "charge": -0.63, "hydrogen_bonds_accepted": 1, "angle_from_the_leaving_atom": 87}, {"atoms": "Si6–F11", "group": "F", "length_ang": 1.676, "bond_order": 0.53, "charge": -0.64, "hydrogen_bonds_accepted": 0, "angle_from_the_leaving_atom": 87}]}, {"point": "saddle 4", "what": "Between the two ends of its descents, Si6–O5 breaks.", "unstable_mode_per_cm": "40i", "that_mode_mostly_changes": ["O5–Si6"], "free_energy_at_25_C_kJ_per_mol": {"ωB97M-V": -25.0, "PBE0-D3(BJ)": -16.8, "r²SCAN-D4": -30.6, "LC-ωPBE-D3(BJ)": -11.0, "ωB97M-V in C-PCM": -27.6}, "energy_without_thermal_terms_by_ωB97M-V_kJ_per_mol": -122.5, "centre": "Si6", "centre's_charge": 2.09, "centre's_neighbours": [{"atoms": "Si6–O5", "group": "OH(Si), which leaves", "length_ang": 3.143, "bond_order": 0.03, "charge": -0.93, "hydrogen_bonds_accepted": 0}, {"atoms": "Si6–F7", "group": "F", "length_ang": 1.632, "bond_order": 0.6, "charge": -0.6, "hydrogen_bonds_accepted": 0, "angle_from_the_leaving_atom": 71}, {"atoms": "Si6–F8", "group": "F", "length_ang": 1.664, "bond_order": 0.56, "charge": -0.63, "hydrogen_bonds_accepted": 0, "angle_from_the_leaving_atom": 92}, {"atoms": "Si6–F9", "group": "F", "length_ang": 1.642, "bond_order": 0.58, "charge": -0.59, "hydrogen_bonds_accepted": 0, "angle_from_the_leaving_atom": 68}, {"atoms": "Si6–F10", "group": "F", "length_ang": 1.708, "bond_order": 0.5, "charge": -0.6, "hydrogen_bonds_accepted": 2, "angle_from_the_leaving_atom": 80}, {"atoms": "Si6–F11", "group": "F", "length_ang": 1.619, "bond_order": 0.61, "charge": -0.6, "hydrogen_bonds_accepted": 0, "angle_from_the_leaving_atom": 173}]}, {"point": "the products' complex", "molecules": "SiH₂OF₅⁻ + SiH₄O₄ + 3 H₂O", "free_energy_at_25_C_kJ_per_mol": {"ωB97M-V": -49.5, "PBE0-D3(BJ)": -37.6, "r²SCAN-D4": -52.4, "LC-ωPBE-D3(BJ)": -39.2, "ωB97M-V in C-PCM": -45.3}, "energy_without_thermal_terms_by_ωB97M-V_kJ_per_mol": -146.7, "centre": "Si6", "centre's_charge": 2.01, "centre's_neighbours": [{"atoms": "Si6–O5", "group": "OH(Si), which leaves", "length_ang": 4.777, "bond_order": 0, "charge": -0.94, "hydrogen_bonds_accepted": 0}, {"atoms": "Si6–F7", "group": "F", "length_ang": 1.684, "bond_order": 0.52, "charge": -0.65, "hydrogen_bonds_accepted": 0}, {"atoms": "Si6–F8", "group": "F", "length_ang": 1.683, "bond_order": 0.52, "charge": -0.65, "hydrogen_bonds_accepted": 0}, {"atoms": "Si6–F9", "group": "F", "length_ang": 1.679, "bond_order": 0.54, "charge": -0.64, "hydrogen_bonds_accepted": 0}, {"atoms": "Si6–F10", "group": "F", "length_ang": 1.686, "bond_order": 0.52, "charge": -0.65, "hydrogen_bonds_accepted": 0}, {"atoms": "Si6–F11", "group": "F", "length_ang": 1.748, "bond_order": 0.45, "charge": -0.59, "hydrogen_bonds_accepted": 2}, {"atoms": "Si6–O12", "group": "OH₂", "length_ang": 1.87, "bond_order": 0.41, "charge": -0.71, "hydrogen_bonds_accepted": 0}]}], "barrier": {"at_25_C_kJ_per_mol": {"ωB97M-V": 21.5, "PBE0-D3(BJ)": 28.0, "r²SCAN-D4": 21.7, "LC-ωPBE-D3(BJ)": 24.8, "ωB97M-V in C-PCM": 25.1}, "range_over_the_methods_kJ_per_mol": 6.5, "that_range_as_percent_of_ωB97M-V's_barrier": 30, "by_ωB97M-V_it_runs": "from intermediate 1 to saddle 2", "its_parts_by_ωB97M-V_kJ_per_mol": {"energy_in_a_vacuum": 93.3, "the_continuum": -75.1, "zero_point_energy": -0.3, "thermal_enthalpy": -2.6, "minus_T_times_entropy": 6.2}, "the_same_rise_by_the_structures'_B3LYP-D4_kJ_per_mol": 24.1}, "rates": [{"celsius": 25, "barrier_by_ωB97M-V_kJ_per_mol": 21.5, "log10_of_the_rate_per_second_with_1_mol_per_L_of_etchant": {"ωB97M-V": 9.0, "PBE0-D3(BJ)": 7.9, "r²SCAN-D4": 9.0, "LC-ωPBE-D3(BJ)": 8.4, "ωB97M-V in C-PCM": 8.4}}, {"celsius": 80, "barrier_by_ωB97M-V_kJ_per_mol": 27.5, "log10_of_the_rate_per_second_with_1_mol_per_L_of_etchant": {"ωB97M-V": 8.8, "PBE0-D3(BJ)": 8.6, "r²SCAN-D4": 9.5, "LC-ωPBE-D3(BJ)": 8.1, "ωB97M-V in C-PCM": 9.0}}], "ways_into_side_wells": [{"from": "the reactants' complex", "to": "an adduct", "point": "saddle 5", "what": "Between the two ends of its descents, Si6–O12 forms and H26 moves from O15 to F10.", "unstable_mode_per_cm": "18i", "that_mode_mostly_changes": ["Si6–O12"], "free_energy_at_25_C_kJ_per_mol": {"ωB97M-V": 31.5, "PBE0-D3(BJ)": 22.2, "r²SCAN-D4": 12.3, "LC-ωPBE-D3(BJ)": 30.7, "ωB97M-V in C-PCM": 26.6}, "energy_without_thermal_terms_by_ωB97M-V_kJ_per_mol": -53.2, "centre": "Si6", "centre's_charge": 2.08, "centre's_neighbours": [{"atoms": "Si6–O5", "group": "O(Si), which leaves", "length_ang": 1.59, "bond_order": 0.77, "charge": -1.02, "hydrogen_bonds_accepted": 0}, {"atoms": "Si6–F7", "group": "F", "length_ang": 1.595, "bond_order": 0.65, "charge": -0.57, "hydrogen_bonds_accepted": 0, "angle_from_the_leaving_atom": 119}, {"atoms": "Si6–F8", "group": "F", "length_ang": 1.621, "bond_order": 0.61, "charge": -0.59, "hydrogen_bonds_accepted": 0, "angle_from_the_leaving_atom": 104}, {"atoms": "Si6–F9", "group": "F", "length_ang": 1.595, "bond_order": 0.65, "charge": -0.57, "hydrogen_bonds_accepted": 0, "angle_from_the_leaving_atom": 118}, {"atoms": "Si6–O12", "group": "OH₂", "length_ang": 2.36, "bond_order": 0.19, "charge": -0.71, "hydrogen_bonds_accepted": 1, "angle_from_the_leaving_atom": 80}], "other_changing_bonds": [{"atoms": "F10–H26", "length_ang": 1.187, "bond_order": 0.37}, {"atoms": "O15–H26", "length_ang": 1.164, "bond_order": 0.47}]}, {"from": "an adduct", "to": "an adduct", "point": "saddle 6", "what": "Between the two ends of its descents, H21 moves from O12 to O14.", "unstable_mode_per_cm": "506i", "that_mode_mostly_changes": ["O14–H21", "O12–H21"], "free_energy_at_25_C_kJ_per_mol": {"ωB97M-V": 16.4, "PBE0-D3(BJ)": 4.9, "r²SCAN-D4": -5.4, "LC-ωPBE-D3(BJ)": 10.9, "ωB97M-V in C-PCM": 15.6}, "energy_without_thermal_terms_by_ωB97M-V_kJ_per_mol": -65.6, "centre": "Si6", "centre's_charge": 2.03, "centre's_neighbours": [{"atoms": "Si6–O5", "group": "O(Si), which leaves", "length_ang": 1.632, "bond_order": 0.7, "charge": -1.03, "hydrogen_bonds_accepted": 0}, {"atoms": "Si6–F7", "group": "F", "length_ang": 1.629, "bond_order": 0.6, "charge": -0.6, "hydrogen_bonds_accepted": 0, "angle_from_the_leaving_atom": 124}, {"atoms": "Si6–F8", "group": "F", "length_ang": 1.677, "bond_order": 0.55, "charge": -0.63, "hydrogen_bonds_accepted": 0, "angle_from_the_leaving_atom": 95}, {"atoms": "Si6–F9", "group": "F", "length_ang": 1.628, "bond_order": 0.61, "charge": -0.6, "hydrogen_bonds_accepted": 0, "angle_from_the_leaving_atom": 120}, {"atoms": "Si6–O12", "group": "OH₂", "length_ang": 1.841, "bond_order": 0.45, "charge": -0.75, "hydrogen_bonds_accepted": 1, "angle_from_the_leaving_atom": 87}], "other_changing_bonds": [{"atoms": "O12–H21", "length_ang": 1.187, "bond_order": 0.44}, {"atoms": "O14–H21", "length_ang": 1.228, "bond_order": 0.4}]}, {"from": "intermediate 1", "to": "an adduct", "point": "saddle 7", "what": "Between the two ends of its descents, Si6–O12 forms.", "unstable_mode_per_cm": "68i", "that_mode_mostly_changes": ["Si6–O12"], "free_energy_at_25_C_kJ_per_mol": {"ωB97M-V": 1.4, "PBE0-D3(BJ)": 3.7, "r²SCAN-D4": -10.5, "LC-ωPBE-D3(BJ)": 9.0, "ωB97M-V in C-PCM": 0.6}, "energy_without_thermal_terms_by_ωB97M-V_kJ_per_mol": -95.3, "centre": "Si6", "centre's_charge": 2.03, "centre's_neighbours": [{"atoms": "Si6–O5", "group": "O(Si), which leaves", "length_ang": 1.67, "bond_order": 0.65, "charge": -1.03, "hydrogen_bonds_accepted": 0}, {"atoms": "Si6–F7", "group": "F", "length_ang": 1.657, "bond_order": 0.57, "charge": -0.61, "hydrogen_bonds_accepted": 0, "angle_from_the_leaving_atom": 153}, {"atoms": "Si6–F8", "group": "F", "length_ang": 1.633, "bond_order": 0.58, "charge": -0.61, "hydrogen_bonds_accepted": 0, "angle_from_the_leaving_atom": 105}, {"atoms": "Si6–F9", "group": "F", "length_ang": 1.677, "bond_order": 0.54, "charge": -0.63, "hydrogen_bonds_accepted": 0, "angle_from_the_leaving_atom": 92}, {"atoms": "Si6–F10", "group": "F", "length_ang": 1.713, "bond_order": 0.49, "charge": -0.6, "hydrogen_bonds_accepted": 1, "angle_from_the_leaving_atom": 88}, {"atoms": "Si6–O12", "group": "OH₂", "length_ang": 2.775, "bond_order": 0.08, "charge": -0.73, "hydrogen_bonds_accepted": 1, "angle_from_the_leaving_atom": 78}]}], "net_reaction": {"about": "That bond's reaction with the neutral reagent, between separate molecules in the continuum with no explicit water, each at 1 mol/L but for water, which is pure. Against eight measured equilibria, ωB97M-V's net reactions are 28 kJ/mol (109%) too favourable for the four in which HF replaces a borate's OH, and 6 (47%) off on average for the rest. Against the NBS tables (Wagman et al., J. Phys. Chem. Ref. Data 11, Suppl. 2, 1982), ωB97M-V in SMD hydrates a lone HF 14 kJ/mol (43%) too weakly, and a water 4 kJ/mol (16%) too strongly, which by itself makes the side with HF too high.", "smiles": "F + O[Si](O)(O)O[Si](F)(F)F >> F[Si](F)(F)F + O[Si](O)(O)O", "free_energy_at_25_C_kJ_per_mol": {"ωB97M-V": -12.5, "PBE0-D3(BJ)": -11.0, "r²SCAN-D4": -15.7, "LC-ωPBE-D3(BJ)": -8.5, "CCSD(T)": -12.9, "ωB97M-V in C-PCM": -8.7}, "energy_without_thermal_terms_by_ωB97M-V_kJ_per_mol": -4.9}, "other_saddles_or_held_points": {"about": "These are the structures' own B3LYP-D4 energies, with no thermal terms, above the reactants' complex. None is on the paths above.", "list": [{"between": ["the products' complex", "an adduct"], "is_a_saddle": true, "energy_kJ_per_mol": -6.6, "changing_bonds_ang": ["O–Si 2.50"]}, {"between": ["an adduct", "an adduct"], "is_a_saddle": true, "energy_kJ_per_mol": -6.4, "changing_bonds_ang": ["O–H 1.23", "O–H 1.20"]}, {"between": ["the products' complex", "an adduct"], "is_a_saddle": true, "energy_kJ_per_mol": -4.7, "changing_bonds_ang": ["O–Si 2.59", "F–H 1.04", "O–H 1.34"]}, {"between": ["an adduct", "an adduct"], "is_a_saddle": true, "energy_kJ_per_mol": -4.0, "changing_bonds_ang": ["F–H 1.32", "O–H 1.53", "O–H 1.08", "O–H 1.18", "O–H 1.24", "O–H 1.03"]}, {"between": ["an adduct", "an adduct"], "is_a_saddle": true, "energy_kJ_per_mol": 9.4, "changing_bonds_ang": ["Si–F 2.28", "F–H 1.07", "O–H 1.47", "O–H 1.30", "O–H 1.04"]}, {"between": ["an adduct", "an adduct"], "is_a_saddle": true, "energy_kJ_per_mol": 16.0, "changing_bonds_ang": ["Si–F 3.04", "F–H 1.02", "O–H 1.40"]}]}, "starts_in_the_search": 9406, "doubts": ["Some of these results are doubtful; see the notes after them."], "series": ["Si–OSi(OH)₃, with OH or F on the centre, in which what changes is the number of F groups on the centre", "SiF–OSi(OH)₃, with F or OSi(OH)₃ on the centre, in which what changes is the number of OSi(OH)₃ groups on the centre", "SiF₃ bound to another Si through O, in which what changes is the group that leaves", "SiF₃ bound to a glass's dopant through O, in which what changes is the group that leaves", "MF₃–OM(OH)₃, in which what changes is the element M", "MF₃–OSi(OH)₃, in which what changes is the element M", "SiF₃–OSi(OH)₃ with each etchant"], "structures_ang": {"the separate cluster": ["O -0.281 1.280 1.276", "Si -0.908 -0.029 0.536", "O -2.305 0.234 -0.246", "O -1.263 -1.268 1.523", "O 0.275 -0.456 -0.522", "Si 1.671 -0.263 -1.237", "F 1.926 1.240 -1.670", "F 1.758 -1.148 -2.545", "F 2.882 -0.685 -0.307", "H -0.795 1.749 1.951", "H -2.367 0.950 -0.896", "H -0.592 -1.604 2.136"], "the reactants' complex": ["O 0.278 2.655 1.590", "Si -0.429 1.690 0.498", "O 0.263 1.828 -0.968", "O -2.003 2.082 0.522", "O -0.255 0.102 0.926", "Si -0.507 -1.291 1.608", "F -0.633 -2.515 0.609", "F -1.903 -1.279 2.381", "F 0.562 -1.659 2.719", "F 2.830 2.362 1.852", "F 3.612 0.304 1.243", "O -3.521 0.403 -0.877", "O 0.820 -0.569 -2.019", "O -1.818 -1.361 -2.051", "O 2.046 -1.541 0.149", "H 1.266 2.574 1.702", "H 0.500 0.986 -1.441", "H -2.614 1.504 -0.015", "H 2.651 -0.870 0.550", "H -4.020 0.817 -1.597", "H -2.900 -0.232 -1.321", "H 1.358 -0.658 -2.820", "H -0.866 -1.098 -2.053", "H 3.224 1.308 1.538", "H -1.841 -2.193 -1.553", "H 1.340 -0.988 -1.279", "H 2.558 -2.362 0.106"], "saddle 1": ["O -2.375 0.905 0.801", "Si -1.047 -0.005 0.969", "O -1.364 -1.048 2.165", "O 0.313 0.834 1.326", "O -0.764 -0.779 -0.465", "Si 0.243 -1.646 -1.347", "F 1.596 -0.967 -1.851", "F 0.884 -2.689 -0.282", "F -0.388 -2.700 -2.360", "F -0.349 1.929 -2.651", "F -0.529 -0.317 -3.019", "O -2.564 2.564 -1.278", "O 0.663 -2.471 3.177", "O 2.481 -0.682 2.180", "O 1.319 2.352 -0.595", "H -2.459 1.520 0.019", "H -0.630 -1.611 2.539", "H 0.702 1.423 0.612", "H 1.765 -0.091 1.849", "H -1.776 2.369 -1.837", "H -3.329 2.349 -1.834", "H -0.438 0.789 -2.841", "H 0.752 -3.335 2.749", "H 1.419 -1.930 2.834", "H 2.928 -1.000 1.381", "H 0.751 2.214 -1.389", "H 2.194 2.024 -0.850"], "intermediate 1": ["O -2.686 1.618 1.478", "Si -1.224 1.206 0.862", "O -0.329 0.332 1.921", "O -0.497 2.631 0.571", "O -1.375 0.341 -0.510", "Si -2.226 -0.877 -1.206", "F -3.361 -0.573 -2.335", "F -3.423 -0.852 -0.005", "F -1.896 -2.435 -0.809", "F -1.064 -0.996 -2.457", "F 2.246 -1.741 -0.175", "O 1.869 2.010 -0.628", "O 2.489 0.502 1.529", "O 1.508 -0.340 -1.925", "O 0.059 -2.260 1.386", "H -3.376 0.938 1.406", "H -0.257 -0.652 1.764", "H 0.383 2.570 0.124", "H 0.556 -0.508 -2.113", "H 1.580 0.585 -1.563", "H 2.268 1.560 0.164", "H 1.552 0.515 1.821", "H 2.559 -0.344 1.042", "H 2.526 2.647 -0.947", "H 1.891 -1.108 -1.000", "H 0.855 -2.170 0.818", "H -0.628 -2.601 0.789"], "saddle 2": ["O -2.937 -0.007 1.955", "Si -1.543 -0.316 1.142", "O -1.535 -1.936 1.016", "O -0.227 0.197 2.003", "O -1.482 0.395 -0.315", "Si -1.536 1.972 -0.901", "F -0.641 1.463 -2.249", "F -2.060 2.530 0.604", "F -2.984 2.039 -1.659", "F 0.743 2.003 0.316", "F -0.967 3.500 -1.202", "O 2.311 0.424 -0.452", "O 0.858 -0.785 -2.321", "O 2.058 -1.310 1.557", "O 0.614 -2.792 -0.361", "H -3.178 0.930 2.022", "H -0.780 -2.327 0.497", "H 0.201 0.975 1.569", "H 0.198 -0.060 -2.382", "H 1.875 -0.061 -1.211", "H 1.543 1.228 -0.097", "H 1.200 -0.918 -3.218", "H 1.269 -2.452 0.284", "H 2.697 -1.429 2.277", "H 2.361 -0.240 0.295", "H 0.669 -2.162 -1.112", "H 1.273 -0.857 1.943"], "intermediate 2": ["O -2.017 0.376 -1.405", "Si -1.681 -0.724 -0.198", "O -0.958 -2.024 -0.870", "O -3.096 -1.339 0.378", "O -0.762 -0.028 0.909", "Si -0.545 1.539 1.634", "F -0.261 3.067 2.322", "F -1.628 2.268 0.502", "F -1.814 1.277 2.730", "F 0.779 1.879 0.524", "F 0.597 0.856 2.728", "O 1.784 0.529 -1.363", "O 0.031 0.513 -3.213", "O 1.788 -1.506 2.204", "O 1.749 -1.858 -0.435", "H -2.017 1.282 -1.032", "H 0.024 -2.062 -0.791", "H -3.753 -0.713 0.717", "H -0.011 1.342 -3.714", "H 1.109 0.550 -2.148", "H 1.378 1.067 -0.608", "H -0.795 0.487 -2.667", "H 1.829 -1.772 0.560", "H 2.668 -1.426 2.602", "H 1.837 -0.440 -1.030", "H 2.421 -2.495 -0.721", "H 1.342 -0.646 2.385"], "saddle 3": ["O 0.146 1.380 -2.265", "Si 0.825 1.482 -0.796", "O 1.330 3.031 -0.688", "O 2.061 0.387 -0.754", "O -0.280 1.101 0.372", "Si -0.016 1.313 2.200", "F -0.549 2.911 2.072", "F 0.269 1.491 3.851", "F 1.580 1.807 1.814", "F -1.590 0.763 2.437", "F 0.554 -0.313 2.271", "O -1.026 -1.036 -2.682", "O -2.005 -0.492 -0.236", "O 0.959 -2.240 -1.306", "O -0.615 -2.363 1.040", "H -0.285 0.535 -2.545", "H 1.653 3.295 0.188", "H 2.518 0.294 0.097", "H -1.683 -1.303 0.249", "H -1.351 -1.440 -3.500", "H -1.862 -0.705 -1.196", "H -1.173 0.335 0.066", "H 1.456 -1.416 -1.124", "H -0.304 -1.619 -2.323", "H 0.463 -2.411 -0.476", "H -0.175 -1.699 1.619", "H -0.900 -3.089 1.615"], "intermediate 3": ["O 0.843 -1.975 1.167", "Si 1.465 -0.944 0.100", "O 2.646 -1.672 -0.752", "O 1.993 0.381 0.913", "O 0.294 -0.495 -1.009", "Si 0.578 0.512 -2.609", "F 1.913 1.189 -1.809", "F -0.427 1.712 -1.931", "F 0.844 1.408 -3.994", "F 1.584 -0.760 -3.137", "F -0.766 -0.266 -3.240", "O -0.318 2.292 0.764", "O -2.190 0.637 1.760", "O -0.651 -1.125 3.164", "O -2.112 -0.975 -0.403", "H 0.302 -1.645 1.946", "H 2.571 -1.546 -1.719", "H 2.448 1.039 0.362", "H -1.565 1.337 1.425", "H -2.976 1.098 2.089", "H -2.220 -1.900 -0.130", "H 0.474 1.786 1.024", "H -1.246 -0.446 2.758", "H -0.374 2.152 -0.205", "H -0.142 -0.650 3.838", "H -0.700 -0.711 -0.783", "H -2.268 -0.434 0.414"], "saddle 4": ["O -3.008 -0.170 1.521", "Si -1.568 -0.629 0.894", "O -1.461 -2.220 1.218", "O -0.294 0.108 1.648", "O -1.554 -0.266 -0.698", "Si -1.025 2.828 -0.848", "F -0.291 2.090 -2.106", "F -2.380 3.061 -1.785", "F -1.992 2.418 0.413", "F 0.298 2.349 0.120", "F -0.621 4.394 -0.777", "O 2.360 0.527 -0.739", "O 0.654 -1.206 -1.936", "O 2.183 -1.109 1.531", "O 0.847 -3.124 0.114", "H -3.245 0.764 1.413", "H -0.650 -2.666 0.853", "H -0.038 0.981 1.290", "H -0.776 -0.576 -1.231", "H 1.342 -0.561 -1.618", "H 1.736 1.237 -0.499", "H 0.725 -1.231 -2.902", "H 1.458 -2.587 0.665", "H 1.319 -0.694 1.760", "H 2.456 0.002 0.087", "H 0.813 -2.623 -0.731", "H 2.712 -1.097 2.342"], "the products' complex": ["O 0.167 3.686 1.650", "Si -0.207 2.342 0.789", "O -0.319 1.185 1.939", "O -1.608 2.624 -0.004", "O 0.925 1.964 -0.330", "Si -0.254 -2.562 0.637", "F 0.683 -3.954 0.488", "F -1.139 -2.953 -0.741", "F -1.348 -3.315 1.666", "F 0.704 -2.013 1.910", "F -1.170 -1.078 0.751", "O 0.929 -1.679 -0.511", "O 2.742 0.064 0.449", "O -2.343 0.297 -1.250", "O -0.063 -0.431 -2.596", "H 0.369 4.501 1.168", "H -0.586 0.293 1.626", "H -1.966 1.868 -0.531", "H 3.617 0.023 0.029", "H 1.602 -1.078 -0.094", "H 0.463 0.368 -2.756", "H -0.928 -0.103 -2.253", "H 2.912 0.043 1.405", "H -3.248 0.095 -1.533", "H -2.128 -0.337 -0.533", "H 1.647 1.351 -0.057", "H 0.548 -1.202 -1.315"], "saddle 5": ["O -0.721 -0.655 -3.486", "Si 0.035 -0.212 -2.099", "O 0.158 1.391 -2.224", "O 1.458 -0.979 -1.942", "O -0.883 -0.607 -0.788", "Si -2.015 -1.439 -0.044", "F -1.590 -2.610 0.952", "F -2.668 -2.343 -1.220", "F -3.325 -0.656 0.423", "F 1.850 -2.430 0.157", "F 0.790 2.743 -0.205", "O -1.143 -0.236 1.789", "O 2.619 1.375 0.970", "O -1.261 2.342 1.299", "O 1.469 -0.809 1.815", "H -0.754 -1.596 -3.709", "H 0.427 1.941 -1.417", "H 1.617 -1.564 -1.149", "H 3.286 1.159 0.301", "H -1.592 -0.406 2.633", "H -1.218 0.757 1.626", "H 1.930 1.926 0.492", "H 1.920 0.041 1.493", "H -0.481 2.537 0.701", "H -2.047 2.564 0.778", "H 1.650 -1.626 1.007", "H 0.491 -0.607 1.846"], "saddle 6": ["O -0.905 -0.457 -3.483", "Si 0.035 -0.323 -2.145", "O 0.720 1.142 -2.245", "O 1.109 -1.554 -2.183", "O -0.814 -0.397 -0.753", "Si -1.861 -1.273 0.141", "F -1.430 -2.588 1.000", "F -2.357 -2.240 -1.136", "F -3.379 -0.734 0.376", "F 2.035 -2.322 0.205", "F 0.651 2.677 -0.213", "O -1.310 -0.267 1.582", "O 2.575 1.585 1.156", "O -1.214 2.131 1.313", "O 1.455 -0.717 1.851", "H -1.303 -1.321 -3.664", "H 0.684 1.754 -1.448", "H 1.493 -1.852 -1.325", "H 3.317 1.434 0.552", "H -1.741 -0.467 2.429", "H -1.284 0.912 1.443", "H 1.879 2.042 0.609", "H 1.888 0.153 1.598", "H -0.455 2.375 0.656", "H -2.041 2.459 0.924", "H 1.767 -1.599 0.948", "H 0.485 -0.553 1.812"], "saddle 7": ["O -1.584 0.733 -1.063", "Si -0.380 0.144 -2.013", "O 0.711 1.309 -2.360", "O -1.081 -0.287 -3.433", "O 0.360 -1.067 -1.238", "Si 0.161 -2.547 -0.492", "F -0.397 -3.515 0.732", "F 1.061 -3.588 -1.371", "F -1.294 -2.810 -1.284", "F 1.422 -2.111 0.581", "F 2.010 2.064 -0.195", "O -1.506 -0.924 1.021", "O 2.001 0.328 1.404", "O -0.530 2.812 0.624", "O -0.252 0.965 2.574", "H -1.755 0.152 -0.274", "H 1.266 1.620 -1.601", "H -0.508 -0.573 -4.160", "H 1.825 -0.558 0.996", "H -2.228 -1.426 1.426", "H -0.443 1.747 1.987", "H 2.029 1.136 0.609", "H 1.191 0.533 1.969", "H 0.407 2.730 0.342", "H -1.006 2.228 -0.003", "H -0.348 1.262 3.491", "H -1.131 -0.356 1.731"]}, "notes_on_the_results": {"doubts": ["For saddle 5: the surface is so flat that the vibrations don't confirm it as a saddle."]}, "run_times": ["search by a learned potential (OrbMol-v2) plus a model of solvation (27 atoms): 758 s on 32 vCPUs (AMD EPYC).", "convergence of saddles, with the descents to their ends, by B3LYP-D4 in C-PCM water, in PySCF, 15 runs (27 atoms): 315 to 1,535 s each on 16 vCPUs (AMD EPYC, Intel Xeon).", "relaxation of the lowest candidates by B3LYP-D4 in C-PCM water, in PySCF, 5 runs (27 atoms): 334 to 592 s each on 16 vCPUs (AMD EPYC, Intel Xeon).", "vibrations by B3LYP-D4 in C-PCM water, in PySCF, 12 runs (27 atoms): 522 to 976 s each on 32 vCPUs (AMD EPYC, Intel Xeon).", "def2-TZVPD single points in PySCF, in four functionals in SMD water, and in ωB97M-V also in C-PCM and a vacuum, 15 runs (27 atoms): 560 to 978 s each on 8 vCPUs (AMD EPYC, Intel Xeon).", "search by a learned potential (OrbMol-v2) plus a model of solvation, 3 runs (12 to 15 atoms): 83 to 422 s each on 16 vCPUs (AMD EPYC, Intel Xeon).", "relaxation of the lowest candidates by B3LYP-D4 in C-PCM water, in PySCF, 6 runs (2 to 15 atoms): 12 to 435 s each on 4 vCPUs (AMD EPYC, Intel Xeon).", "vibrations by B3LYP-D4 in C-PCM water, in PySCF (12 atoms): 113 s on 16 vCPUs (AMD EPYC).", "vibrations by B3LYP-D4 in C-PCM water, in PySCF, 5 runs (2 to 15 atoms): 7 to 337 s each on 4 vCPUs (AMD EPYC, Intel Xeon).", "def2-TZVPD single points in PySCF, in four functionals in SMD water, and in ωB97M-V also in C-PCM and a vacuum, 6 runs (2 to 15 atoms): 11 to 238 s each on 4 vCPUs (AMD EPYC, Intel Xeon).", "search by a learned potential (OrbMol-v2) plus a model of solvation, 3 runs (2 to 9 atoms): 11 to 208 s each on 4 vCPUs (AMD EPYC, Intel Xeon)."]}